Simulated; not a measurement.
{"formula": "YBiTe", "space_group": "P4/nmm", "property": "plasma frequency and Fermi velocity", "method": {"name": "r²SCAN+rVV10", "program": "The DFT code and BoltzTraP2 26.3.1", "known_error": "In our tests on 28 metals, its plasma frequencies missed the measured ones by 13% in the median and were mostly too high, most of all in the magnets Fe and FeSn, at 1.7 and 2.6 times the measured."}, "caution": "Some of these results are doubtful; see the notes after them.", "values": {"plasma_frequency_eV": null, "rms_fermi_velocity_1e5_m_per_s": null, "resistivity_times_mean_free_path_1e-16_ohm_m2": null}, "structure": {"origin_choice": 2, "cell": {"a": 4.36, "c": 9.325}, "sites": [["Y", "2c", 0.25, 0.25, 0.2846], ["Bi", "2a", 0.75, 0.25, 0], ["Te", "2c", 0.25, 0.25, 0.6248]], "relaxed_in": "r²SCAN+rVV10", "starting_structure": "a calculated one from the Alexandria database"}, "ground_state": {"method": "r²SCAN+rVV10", "program": "dft", "energy_above_hull_meV_per_atom": 0, "magnetic_order": "none"}, "notes_on_the_results": {"notes": ["The sums over the Fermi surface are at 300 K, without spin–orbit coupling. The plasma frequency is Drude's, unscreened. All electrons are taken to have one mean free path λ, which isn't calculated. Correlations that make electrons heavier are left out. The figures below failed a check, so they are only a guide, and aren't given as values.", "The plasma frequency is 5.04 eV in the ab plane and 1.00 along c, with a root mean square of 4.16. The root-mean-square velocity is 11.2 × 10⁵ m/s. On their own k-mesh, these sums have 0.16 states per eV and atom at the Fermi level.", "The resistivity times λ is 26.1 × 10⁻¹⁶ Ω m² in the ab plane and 286 along c, with a harmonic mean of 37.5.", "These figures aren't settled: between the two densest k-meshes that were used, the lowest, the middle and the highest plasma frequency differ by 0.01, 0.45 and 0.45 eV, and their root mean square by 9%.", "These figures fail our check of the slopes at some points, where the interpolated ones are about 14% too shallow."]}, "run_times": {"this_property": ["r²SCAN+rVV10 single point with band energies (6 atoms, 294 k-points, bands at 56 k-points): 16 s on 4 vCPUs (AMD EPYC).", "r²SCAN+rVV10 single point with band energies, 18 runs (6 atoms, 294 k-points): from 6 s (bands at 126 k-points) to 41 s (bands at 2,395 k-points) on 16 vCPUs (AMD EPYC), summing to 5.9 min.", "BoltzTraP2, band interpolation and Boltzmann transport, 5 runs (6 atoms): from 7 s (4 bands, 56 irreducible k-points) to 45 s (5 bands, 1,903 irreducible k-points) on 4 vCPUs (AMD EPYC), summing to 90 s.", "BoltzTraP2, band interpolation and Boltzmann transport, 2 runs (6 atoms, 5 bands): 2.9 min (5,216 irreducible k-points) and 18 min (14,366 irreducible k-points) on 32 vCPUs.", "Together these used 13 vCPU-hours."]}}